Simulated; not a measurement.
{"formula": "Rb2AlHF4", "space_group": "P4/mmm", "property": "electric field gradients and quadrupole couplings", "method": {"name": "r²SCAN", "program": "dft", "known_error": "In our tests on 74 crystals, 83 quadrupole couplings of various elements lay typically 10% from the measured ones, and within 25% four times in five, though small ones can be far off."}, "notes": ["The gradients are for atoms at rest. Vzz is the tensor's principal value of largest size. A coupling is the size of eQVzz/h, for the isotope's tabulated quadrupole moment Q (Stone, IAEA, INDC(NDS)-0833, 2021).", "Our tests had no ²H.", "The remaining notes are on the crystal's structure and ground state.", "The gap of a halide in r²SCAN is typically 25 to 35% too narrow, by our tests."], "caution": "Some of these results are doubtful; see the notes after them.", "structure": {"cell": {"a": 6.259, "c": 3.618}, "sites": [["Rb", "2e", 0, 0.5, 0.5], ["Al", "1a", 0, 0, 0], ["H", "1b", 0, 0, 0.5], ["F", "4j", 0.2029, 0.2029, 0]], "relaxed_in": "r²SCAN", "starting_structure": "a calculated one, made by putting other elements into a structure from the Materials Project or the Crystallography Open Database and relaxing it with the learned potential PET-OMat"}, "values": {"sites": {"Rb": {"Vzz_1e21_V_per_m2": -4.24, "asymmetry": 0.89, "isotope": "87Rb", "quadrupole_coupling_size_MHz": 13.7, "highest_NQR_line_MHz": 7.69}, "Al": {"Vzz_1e21_V_per_m2": 1.63, "asymmetry": 0.0, "Vzz_axis": "along c (towards a neighbouring H)", "isotope": "27Al", "quadrupole_coupling_size_MHz": 5.77, "highest_NQR_line_MHz": 1.73}, "H": {"Vzz_1e21_V_per_m2": 1.1, "asymmetry": 0.0, "isotope": "2H", "quadrupole_coupling_size_MHz": 0.076, "highest_NQR_line_MHz": 0.057}, "F": {"Vzz_1e21_V_per_m2": 5.82, "asymmetry": 0.19}}}, "ground_state": {"method": "r²SCAN", "program": "dft", "energy_above_hull_meV_per_atom": 21, "magnetic_order": "none"}, "notes_on_the_results": {"notes": ["By Löwdin's projections, Al's p orbital along the axis of Vzz holds 0.55 electrons, and the two across it 0.37 each on average. These counts move charge from anions to cations, so they compare only between sites with like neighbours, and to about 0.03 electron. In our tests an imbalance of under 0.2 electron followed the gradient poorly.", "Where the asymmetry is near 1, Vzz's sign and axis say little."]}, "run_times": {"this_property": ["r²SCAN single point with electric field gradients (8 atoms, 250 k-points): 8 s on 4 vCPUs (Intel Xeon).", "r²SCAN single point (8 atoms, 250 k-points): 10 s on 4 vCPUs (Intel Xeon).", "Together these used 72 vCPU-seconds."]}}